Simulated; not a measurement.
{"material": "amorphous SiO₂/largely crystalline HfO₂ with an oxide layer of 50% Ge and 50% Ra", "family": "dipole layers between amorphous silica and largely crystalline hafnia", "design": {"dopant": "Ra", "codopant": "Ge", "share": 50}, "added_cations_1e14_per_cm2": {"Ge": 3.63, "Ra": 3.63}, "method": "Learned potentials made this structure. NEP89 quenched the two films, and PET-MAD relaxed them, and then, with every mass set to 25 u, melted the middle of the stack at 5000 K, held it at 3200 K for 4.5 ps, cooled it to 1400 K in 9 ps and then to 100 K, and relaxed it. r²SCAN at 500 eV (PAW, Γ point, dipole correction) then relaxed it for up to 12 steps, towards 0.12 eV/Å. Atoms tagged 0 stayed where the potentials put them, and those tagged 2 moved as one body. The undoped stacks' and crystalline oxides' values were calculated beforehand in the DFT code, with the same PAW files. A threshold shift is the vacuum step of a blank, which is the same stack with a layer of HfO₂, less this stack's.", "check_against_measurements": "This method missed its check: for six elements, differences between mean shifts were 0.32 V off, where 0.25 was allowed and predicting no change gives 0.44. That supports a large change's direction, and not its size. The other quantities are unchecked. No measured shift was compared for Ge. No measured shift was compared for Ra.", "limits": "There is no silicon channel, gate metal or fixed charge, and the layer was put at the interface by hand. The potentials have no explicit long-range electrostatics. PET-MAD's energies favour large dipoles more than r²SCAN's do, so it probably exaggerates differences between layers. The slab's free faces can set its gap. The melt's height is fixed by an assumed volume for each oxide, which the added thickness mostly repeats.", "note": "This is one small glass. Its step scatters from glass to glass by 0.6 to 1.2 V, depending on the layer, so only the mean of many is a prediction. A state's shares are as the DFT code divides it among the atoms, and another division would give other shares.", "zero_of_the_shifts": "The blank only adds HfO₂ to HfO₂, which should shift nothing, yet its vacuum step lies 0.26 ± 0.05 V from that of the stack with no layer, for an unknown cause. So the zero of these shifts is unsure by about that much, and those from the blank were mostly more negative than the measured ones.", "threshold_shift_of_all_cells_V": {"mean": -0.895, "standard_error": 0.082, "cells": 118, "mean_from_the_stack_with_no_layer": -0.644}, "r2SCAN": {"vacuum_step_hafnia_less_silica_eV": -0.426, "slab_gap_eV": 3.63, "highest_filled_state_shares": {"Si": 0.0, "O": 0.94, "Hf": 0.0, "Ge": 0.03, "Ra": 0.02}, "lowest_empty_state_shares": {"Si": 0.01, "O": 0.45, "Hf": 0.49, "Ge": 0.03, "Ra": 0.03}, "threshold_shift_V": -1.406, "largest_force_left_eV_per_angstrom": 0.097, "dopants": {"Ge": {"effective_coordination_number": 3.92, "oxygen_bond_angstrom": 1.753, "share_of_its_oxygens_on_Si": 0.07, "share_of_its_oxygens_on_Hf": 0.57}, "Ra": {"effective_coordination_number": 7.09, "oxygen_bond_angstrom": 2.873, "share_of_its_oxygens_on_Si": 0.12, "share_of_its_oxygens_on_Hf": 0.77}}, "Si_O_Si_bridges": 44, "oxygens_on_one_Si": 8, "O_O_bonds": 0}, "structure_from_the_learned_potentials": {"cell_angstrom": [10.5, 10.5, 30.0], "elements": "Si O O O O Si O Si O O O O O O O O Si O O O O Si Si O Si Si Si Si O O O O O O O O O Si O O O Si Si O O O Si O Si Si Si Si O O Si O O O O O O O Si Si O O Si Si O Si O O Hf O O O Hf O O Hf O Hf Hf Hf O O O Hf Hf Hf O O O O O O O O O O O Hf O Hf Hf O O O Hf Hf O Hf O Hf O O O O O Hf Hf O O O O O Hf O O O O Hf Hf O Hf O O O O O O O Hf Hf O O O O O O O Ge Ra O Ge Ge Ra O O O Ra Ge O Ra", "tags": "11111001100110100000000001110111011111111100100110011011011010110000000121211111112121121212121212212222112111111121222221222111221221112222122211111111111111111111", "positions_angstrom": [[1.813, 9.132, 11.309], [7.455, 6.835, 13.957], [8.897, 9.16, 10.365], [2.65, 10.109, 12.412], [4.221, 0.283, 10.505], [8.188, 0.898, 6.97], [1.486, 5.811, 5.321], [3.535, 0.903, 11.802], [2.678, 7.742, 11.199], [5.612, 6.841, 7.317], [10.018, 4.666, 8.58], [8.386, 2.724, 10.96], [1.669, 5.755, 15.313], [2.063, 1.444, 7.941], [0.456, 3.341, 11.547], [3.98, 1.221, 5.992], [5.26, 0.381, 6.563], [0.76, 6.857, 7.636], [5.217, 0.581, 8.163], [10.128, 4.132, 6.074], [8.543, 2.496, 7.296], [6.962, 6.324, 8.116], [1.515, 7.2, 6.23], [6.756, 0.891, 6.158], [4.861, 9.972, 9.272], [2.701, 6.128, 10.925], [9.904, 2.16, 11.181], [9.732, 1.248, 14.135], [9.312, 0.175, 5.996], [2.839, 2.313, 11.469], [5.546, 1.802, 15.432], [4.15, 5.708, 10.357], [3.102, 7.544, 6.444], [0.412, 8.677, 11.925], [4.509, 1.049, 13.111], [9.765, 1.169, 12.485], [6.259, 9.39, 9.888], [1.933, 3.484, 12.216], [1.659, 10.135, 10.032], [10.413, 1.511, 9.757], [6.517, 5.387, 9.334], [5.933, 1.175, 13.993], [1.259, 4.335, 6.034], [4.125, 8.691, 8.578], [1.535, 5.805, 9.882], [7.865, 5.227, 7.25], [2.407, 1.551, 6.31], [8.953, 6.87, 11.754], [7.694, 6.188, 12.515], [0.943, 5.465, 8.457], [9.067, 4.085, 7.329], [7.735, 9.165, 9.256], [9.865, 2.797, 14.582], [0.387, 9.993, 7.86], [9.322, 8.474, 11.752], [8.537, 9.157, 12.957], [1.448, 0.438, 5.615], [3.39, 7.893, 14.331], [5.911, 3.782, 11.262], [7.754, 7.709, 8.549], [2.416, 5.046, 12.113], [8.077, 10.421, 8.315], [7.271, 3.269, 11.996], [5.664, 5.301, 10.678], [0.643, 8.482, 5.677], [5.111, 9.277, 6.238], [0.287, 9.986, 6.237], [4.492, 8.036, 7.122], [2.027, 2.975, 5.577], [0.948, 0.635, 8.861], [1.867, 4.512, 7.537], [7.896, 4.572, 12.765], [8.466, 9.746, 23.141], [1.982, 3.12, 13.762], [4.585, 9.739, 24.627], [3.1, 3.363, 16.5], [9.958, 0.634, 20.649], [2.969, 2.935, 20.958], [8.516, 9.663, 20.919], [0.229, 7.021, 16.632], [8.39, 6.36, 21.006], [7.8, 8.651, 14.702], [0.631, 0.985, 24.238], [2.784, 1.225, 19.852], [7.351, 0.997, 22.858], [0.488, 6.105, 20.826], [10.186, 4.861, 16.56], [5.883, 0.992, 24.251], [3.906, 9.735, 14.513], [3.223, 6.23, 23.147], [5.466, 8.332, 18.895], [1.776, 9.732, 24.665], [0.668, 2.3, 16.847], [4.585, 6.234, 24.628], [4.537, 9.76, 16.504], [1.778, 6.23, 24.665], [2.644, 5.059, 18.696], [7.031, 6.246, 24.679], [1.78, 2.731, 24.664], [0.33, 0.254, 14.724], [4.635, 4.49, 22.663], [0.634, 7.983, 24.242], [4.632, 0.987, 22.666], [0.632, 4.483, 24.241], [2.032, 4.728, 20.535], [8.161, 2.323, 17.332], [4.588, 2.742, 24.62], [2.525, 0.448, 17.942], [1.102, 3.658, 15.413], [9.889, 7.798, 20.459], [3.375, 10.12, 20.817], [1.036, 0.074, 16.582], [0.368, 3.945, 19.481], [9.342, 4.567, 20.574], [9.878, 0.997, 22.654], [8.79, 2.59, 20.985], [9.883, 7.991, 22.658], [4.636, 7.982, 22.669], [9.836, 9.746, 24.612], [5.882, 4.492, 24.253], [8.469, 6.246, 23.146], [6.961, 10.306, 17.536], [7.354, 7.994, 22.861], [7.031, 2.744, 24.673], [7.028, 9.744, 24.67], [0.544, 9.432, 20.476], [9.772, 3.434, 17.863], [3.773, 6.437, 16.774], [2.105, 0.982, 22.85], [9.837, 6.24, 24.62], [0.831, 1.516, 19.677], [8.467, 2.747, 23.142], [3.221, 9.733, 23.148], [6.578, 7.834, 16.175], [4.032, 1.475, 16.85], [9.373, 7.928, 15.637], [9.88, 4.494, 22.657], [2.109, 7.981, 22.857], [7.353, 4.499, 22.862], [2.105, 4.482, 22.852], [4.508, 1.686, 18.777], [9.839, 2.742, 24.614], [5.884, 7.99, 24.256], [3.221, 2.734, 23.143], [4.562, 5.166, 14.486], [8.361, 4.531, 18.873], [3.295, 6.159, 21.04], [6.917, 2.12, 13.115], [2.802, 0.618, 15.386], [8.343, 0.546, 15.018], [1.445, 8.596, 16.682], [3.766, 4.762, 17.409], [5.874, 5.69, 20.098], [6.027, 10.018, 14.188], [3.392, 6.272, 15.012], [5.855, 8.887, 17.311], [6.855, 4.708, 15.708], [10.198, 7.334, 18.521], [6.311, 6.374, 11.697], [9.738, 0.001, 17.579], [2.712, 8.138, 19.198], [8.319, 0.682, 16.846], [5.374, 4.418, 17.876], [6.048, 0.145, 20.357]]}, "structure_after_r2SCAN": {"cell_angstrom": [10.5, 10.5, 30.0], "elements": "Si O O O O Si O Si O O O O O O O O Si O O O O Si Si O Si Si Si Si O O O O O O O O O Si O O O Si Si O O O Si O Si Si Si Si O O Si O O O O O O O Si Si O O Si Si O Si O O Hf O O O Hf O O Hf O Hf Hf Hf O O O Hf Hf Hf O O O O O O O O O O O Hf O Hf Hf O O O Hf Hf O Hf O Hf O O O O O Hf Hf O O O O O Hf O O O O Hf Hf O Hf O O O O O O O Hf Hf O O O O O O O Ge Ra O Ge Ge Ra O O O Ra Ge O Ra", "tags": "11111001100110100000000001110111011111111100100110011011011010110000000121211111112121121212121212212222112111111121222221222111221221112222122211111111111111111111", "positions_angstrom": [[1.811, 9.188, 11.323], [7.532, 6.918, 13.982], [8.914, 9.185, 10.344], [2.627, 10.189, 12.389], [4.235, 0.3, 10.503], [8.188, 0.898, 6.97], [1.486, 5.811, 5.321], [3.547, 0.944, 11.802], [2.656, 7.787, 11.192], [5.612, 6.841, 7.317], [10.018, 4.666, 8.58], [8.415, 2.804, 10.944], [1.636, 5.942, 15.234], [2.063, 1.444, 7.941], [0.495, 3.393, 11.516], [3.98, 1.221, 5.992], [5.26, 0.381, 6.563], [0.76, 6.857, 7.636], [5.217, 0.581, 8.163], [10.128, 4.132, 6.074], [8.543, 2.496, 7.296], [6.962, 6.324, 8.116], [1.515, 7.2, 6.23], [6.756, 0.891, 6.158], [4.861, 9.972, 9.272], [2.709, 6.177, 10.922], [9.927, 2.22, 11.18], [9.773, 1.398, 14.153], [9.312, 0.175, 5.996], [2.868, 2.362, 11.464], [5.55, 1.966, 15.397], [4.173, 5.792, 10.358], [3.102, 7.544, 6.444], [0.408, 8.754, 11.944], [4.531, 1.104, 13.097], [9.786, 1.262, 12.5], [6.261, 9.387, 9.879], [1.96, 3.531, 12.22], [1.668, 10.141, 10.004], [10.426, 1.528, 9.759], [6.525, 5.416, 9.348], [5.948, 1.293, 13.988], [1.259, 4.335, 6.034], [4.125, 8.691, 8.578], [1.566, 5.828, 9.858], [7.865, 5.227, 7.25], [2.407, 1.551, 6.31], [8.972, 6.94, 11.758], [7.719, 6.27, 12.536], [0.943, 5.465, 8.457], [9.067, 4.085, 7.329], [7.74, 9.165, 9.258], [9.896, 2.962, 14.553], [0.387, 9.993, 7.86], [9.322, 8.546, 11.761], [8.511, 9.253, 12.926], [1.448, 0.438, 5.615], [3.405, 8.077, 14.343], [5.924, 3.855, 11.277], [7.754, 7.709, 8.549], [2.438, 5.091, 12.093], [8.077, 10.421, 8.315], [7.301, 3.351, 11.986], [5.676, 5.373, 10.702], [0.643, 8.482, 5.677], [5.111, 9.277, 6.238], [0.287, 9.986, 6.237], [4.492, 8.036, 7.122], [2.027, 2.975, 5.577], [0.948, 0.635, 8.861], [1.867, 4.512, 7.537], [7.92, 4.653, 12.757], [8.637, 9.975, 23.221], [1.998, 3.206, 13.771], [4.756, 9.968, 24.708], [3.127, 3.571, 16.543], [10.066, 0.873, 20.723], [3.085, 3.134, 21.047], [8.67, 9.864, 21.005], [0.257, 7.237, 16.664], [8.53, 6.593, 21.088], [7.816, 8.762, 14.706], [0.802, 1.214, 24.318], [2.884, 1.444, 19.911], [7.522, 1.226, 22.938], [0.635, 6.358, 20.869], [10.231, 5.051, 16.612], [6.054, 1.221, 24.332], [3.961, 9.883, 14.637], [3.394, 6.459, 23.227], [5.612, 8.534, 18.932], [1.948, 9.961, 24.746], [0.713, 2.504, 16.84], [4.757, 6.463, 24.709], [4.593, 9.948, 16.585], [1.949, 6.459, 24.746], [2.907, 5.232, 18.841], [7.202, 6.475, 24.76], [1.952, 2.96, 24.745], [0.38, 0.43, 14.759], [4.807, 4.719, 22.744], [0.805, 8.212, 24.323], [4.803, 1.216, 22.746], [0.804, 4.712, 24.322], [2.184, 4.958, 20.632], [8.253, 2.573, 17.255], [4.76, 2.971, 24.701], [2.561, 0.696, 17.975], [1.118, 3.844, 15.408], [10.016, 8.046, 20.527], [3.49, 10.374, 20.886], [1.084, 0.268, 16.625], [0.503, 4.219, 19.515], [9.491, 4.819, 20.635], [10.05, 1.226, 22.734], [8.955, 2.816, 21.071], [10.054, 8.22, 22.739], [4.807, 8.211, 22.749], [10.007, 9.975, 24.692], [6.053, 4.721, 24.334], [8.64, 6.475, 23.227], [7.026, 10.55, 17.552], [7.525, 8.223, 22.942], [7.202, 2.972, 24.754], [7.199, 9.973, 24.751], [0.672, 9.67, 20.488], [9.868, 3.637, 17.938], [3.666, 6.618, 16.776], [2.276, 1.211, 22.93], [10.008, 6.47, 24.7], [0.919, 1.773, 19.744], [8.638, 2.976, 23.223], [3.393, 9.962, 23.229], [6.582, 8.037, 16.171], [4.067, 1.691, 16.903], [9.395, 8.157, 15.684], [10.051, 4.723, 22.738], [2.28, 8.21, 22.937], [7.524, 4.728, 22.943], [2.276, 4.711, 22.932], [4.586, 1.875, 18.804], [10.01, 2.971, 24.694], [6.055, 8.219, 24.336], [3.392, 2.963, 23.224], [4.558, 5.358, 14.478], [8.458, 4.681, 18.978], [3.428, 6.382, 21.14], [6.942, 2.204, 13.092], [2.842, 0.782, 15.426], [8.392, 0.715, 15.016], [1.485, 8.797, 16.702], [3.864, 4.967, 17.422], [5.964, 5.855, 20.192], [6.076, 10.156, 14.232], [3.373, 6.443, 15.004], [5.963, 9.108, 17.357], [6.934, 4.726, 15.652], [10.261, 7.536, 18.556], [6.337, 6.45, 11.706], [9.787, 0.251, 17.612], [2.858, 8.322, 19.198], [8.377, 0.91, 16.837], [5.493, 4.646, 17.802], [6.177, 0.339, 20.463]]}, "run_times": ["melt and quench of 2 cells with the learned potential PET-MAD, 64 runs (164 atoms): 2,034 to 4,594 s each on 4 vCPUs (AMD EPYC, Intel Xeon).", "r²SCAN relaxation, 128 runs (164 atoms): 271 to 3,019 s each on 16 vCPUs (AMD EPYC, Intel Xeon).", "HSE06 single point, 4 runs (164 atoms): 438 to 837 s each on 16 vCPUs (AMD EPYC, Intel Xeon)."]}